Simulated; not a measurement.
{"formula": "VCoRuRh", "space_group": "Pmmm", "property": "plasma frequency and Fermi velocity", "method": {"name": "r²SCAN", "program": "The DFT code and BoltzTraP2 26.3.1", "known_error": "In our tests on 28 metals, its plasma frequencies missed the measured ones by 13% in the median and were mostly too high, most of all in the magnets Fe and FeSn, at 1.7 and 2.6 times the measured."}, "notes": ["BoltzTraP2 interpolated the bands from 2210 irreducible k-points. The sums over the Fermi surface are at 300 K, without spin–orbit coupling. The plasma frequency is Drude's, unscreened. All electrons are taken to have one mean free path λ, which isn't calculated. Correlations that make electrons heavier are left out.", "These are the figures of the magnetic order that is given, and can change much with that order.", "The remaining notes are on the crystal's structure and ground state.", "r²SCAN puts the magnetic metals Cr, Fe and Co too low in energy beside many of their compounds, so one that has been made can seem unstable, most of all where that element is among its competing phases.", "r²SCAN can give a metal moments that are too large, or that the real one lacks, and can choose the wrong order."], "values": {"plasma_frequency_eV": 4.8, "rms_fermi_velocity_1e5_m_per_s": 3.86, "resistivity_times_mean_free_path_1e-16_ohm_m2": 8.95, "lowest_plasma_frequency_eV": 3.66, "highest_plasma_frequency_eV": 5.55, "resistivity_times_mean_free_path_along_best_axis_1e-16_ohm_m2": 6.82, "resistivity_times_mean_free_path_along_worst_axis_1e-16_ohm_m2": 15.9}, "structure": {"cell": {"a": 3.545, "b": 3.793, "c": 3.779}, "sites": [["V", "1a", 0, 0, 0], ["Co", "1g", 0, 0.5, 0.5], ["Ru", "1f", 0.5, 0.5, 0], ["Rh", "1d", 0.5, 0, 0.5]], "relaxed_in": "r²SCAN", "starting_structure": "a calculated one from the Alexandria database"}, "ground_state": {"method": "r²SCAN", "program": "dft", "energy_above_hull_meV_per_atom": 81, "magnetic_order": "antiferromagnetic"}, "notes_on_the_results": {"notes": ["The plasma frequency is 5.55 eV along c, 5.00 along a and 3.66 along b, with a root mean square of 4.80. On their own k-mesh, these sums have 0.75 states per eV and atom at the Fermi level.", "The resistivity times λ is 6.82 × 10⁻¹⁶ Ω m² along c, 7.95 along a and 15.9 along b, with a harmonic mean of 8.95."]}, "run_times": {"this_property": ["r²SCAN single point with band energies, 11 runs (8 atoms, 2,028 k-points, spin-polarised): from 36 s (bands at 425 k-points) to 66 s (bands at 552 k-points) on 16 vCPUs (AMD EPYC), summing to 8.2 min.", "BoltzTraP2, band interpolation and Boltzmann transport, 4 runs (8 atoms, 20 bands): from 6 s (132 irreducible k-points) to 33 s (2,210 irreducible k-points) on 4 vCPUs (AMD EPYC), summing to 55 s.", "Together these used 2.2 vCPU-hours."]}}